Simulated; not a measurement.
{"formula": "Mg3HfNi4", "space_group": "P4/mmm", "property": "Bader charges", "method": {"name": "r²SCAN, with Bader's analysis of the density", "program": "our DFT code", "known_error": "In our tests on over 100 crystals, our DFT code's and VASP's mean charges of an element differed by 0.01 e in the median, and by about 0.3 e at most, in perchlorates, where our DFT code's match a calculation with all the electrons."}, "notes": ["Sites are numbered by element in the order of the structure's list, and are given only where an element's atoms differ by 0.05 e or more.", "A Bader charge is not an oxidation state: in a salt it's usually smaller, and in an alloy it also counts how the atoms share the space.", "Our own script averages the atoms' charges, and gives any maximum of the density on a bond between two like atoms of a non-metal or metalloid to those atoms.", "Electrons between the atoms, as in an electride, count as an atom's unless the density has a maximum there.", "The values leave out spin–orbit coupling."], "caution": "The crystal's structure or ground state is in some doubt; see the notes after the results.", "values": {"mean_charges_e": {"Mg": 1.56, "Hf": 1.43, "Ni": -1.53}, "charges_of_unlike_sites_e": {"Ni1": -1.6, "Ni2": -1.45}, "mean_basin_volumes_Å3": {"Mg": 5.6, "Hf": 13.4, "Ni": 21.5}}, "structure": {"cell": {"a": 3.1, "c": 12.085}, "sites": [["Mg", "1a", 0, 0, 0], ["Mg", "2g", 0, 0, 0.2443], ["Hf", "1b", 0, 0, 0.5], ["Ni", "2h", 0.5, 0.5, 0.1217], ["Ni", "2h", 0.5, 0.5, 0.378]], "relaxed_in": "r²SCAN", "starting_structure": "a calculated one from the Alexandria database"}, "ground_state": {"method": "r²SCAN", "program": "our DFT code", "energy_above_hull_meV_per_atom": 108, "magnetic_order": "antiferromagnetic"}, "notes_on_the_results": {"notes": ["The remaining notes are on the crystal's structure and ground state.", "DFT often gives a metal weak moments that the real one lacks, so this one's may not be real."]}, "run_times": {"this_property": ["Our DFT code, r²SCAN single point with Bader charges (16 atoms, 484 k-points, spin-polarised): 57 s on 16 vCPUs (Intel Xeon)."]}}